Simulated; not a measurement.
{"formula": "Cr2NiRh9", "space_group": "P4/mmm", "property": "orbital make-up of the electronic states", "method": {"name": "r²SCAN, with Löwdin's projections of the states", "program": "our DFT code", "known_error": "In our tests on 61 crystals, our DFT code and VASP agreed within 0.05 eV on a centre and 1 point on a share nine times in ten, but another choice of orbitals often changes a share by 10 to 60% of itself, and typically moves a centre by 0.1 eV, or by 0.3 for an early metal's d and 0.7 for a metal's p."}, "notes": ["Our DFT code projects the states on free atoms' orbitals, made orthogonal by Löwdin's method, and our own script averages over energy, so counts and shares are approximate.", "A shell's centre is the mean energy of the middle 80% of its filled states, over all its element's atoms, and its marks are the means around their 10% and 90% points. Its count includes its share of the bonds, so a formally empty shell has one too.", "Energies are from the Fermi level, and states are counted down to −12 eV, or −17 for Cr 3d. A shell may have gaps between its marks, so its centre is a mean and needn't be a level. Weight in a distant band can pull a mark far out, and the centre too.", "Densities of states are of both spins, and are converged to about 5%, except beside narrow peaks and in dips. Those at the Fermi level are averaged over about 0.1 eV, so beside a steep edge they take in its tail.", "The rest of the states lies in shells that aren't named, such as most elements' outer s, or in no orbital, as between the atoms. Most metals' empty p shells aren't projected on, so their neighbours' counts and shares take in part of that weight.", "The remaining notes are on the crystal's structure and ground state.", "r²SCAN puts the magnetic metals Cr, Fe and Co too low in energy beside many of their compounds, so one that has been made can seem unstable, most of all where that element is among its competing phases.", "r²SCAN can give a metal moments that are too large, or that the real one lacks, and can choose the wrong order."], "values": {"filled_shells": {"Cr 3d": {"electrons_per_atom": 4.9, "centre_eV": -2.37, "lower_mark_eV": -5.0, "upper_mark_eV": -0.6}, "Ni 3d": {"electrons_per_atom": 8.7, "centre_eV": -2.14, "lower_mark_eV": -4.2, "upper_mark_eV": -0.7}, "Rh 4d": {"electrons_per_atom": 8.2, "centre_eV": -3.1, "lower_mark_eV": -5.3, "upper_mark_eV": -0.8}}, "states_at_the_fermi_level_per_eV_per_atom": 0.91, "mean_states_per_eV_per_atom_in_ranges_from_the_fermi_level": {"−1.5 to 0 eV": 1.31, "−0.3 to 0 eV": 0.9, "0 to 0.3 eV": 1.02, "0 to 1.5 eV": 0.92}, "shares_at_the_fermi_level_percent": {"Rh 4d": 70, "Cr 3d": 13, "Ni 3d": 8, "the rest": 9}, "states_at_the_fermi_level_per_eV_per_atom_of_its_element": {"Cr 3d": 0.73, "Ni 3d": 0.87, "Rh 4d": 0.85}}, "structure": {"cell": {"a": 3.769, "c": 11.319}, "sites": [["Cr", "2g", 0, 0, 0.3309], ["Ni", "1a", 0, 0, 0], ["Rh", "1c", 0.5, 0.5, 0], ["Rh", "2e", 0, 0.5, 0.5], ["Rh", "2h", 0.5, 0.5, 0.333], ["Rh", "4i", 0, 0.5, 0.1652]], "relaxed_in": "r²SCAN", "starting_structure": "a calculated one from the Alexandria database"}, "ground_state": {"method": "r²SCAN", "program": "our DFT code", "energy_above_hull_meV_per_atom": 6, "magnetic_order": "ferrimagnetic"}, "notes_on_the_results": {"notes": ["Within 1.5 eV of the Fermi level the density of states, per eV and atom and averaged over about 0.1 eV, is highest (1.67) at −1.10 eV. Within 1.5 eV of the Fermi level it is lowest (0.18) at the upper end of that range."]}, "run_times": {"this_property": ["Our DFT code, r²SCAN single point with density of states (12 atoms, 400 k-points, 1,734-point k-mesh for the density of states, spin-polarised): 1.9 min on 16 vCPUs (Intel Xeon)."]}}